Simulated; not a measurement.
{"material": "amorphous In₄₃Sn₂₉Al₂₈ oxide", "family": "amorphous oxide semiconductors", "design": {"base": "In", "second": "Al", "second_percent": 28, "third": "Sn", "third_percent": 29, "fourth": null, "fourth_percent": 0}, "nominal_atomic_percent": {"Al": 10.59, "In": 16.26, "O": 62.19, "Sn": 10.96}, "method": "One cell of this glass, which learned potentials quenched from the melt and DFT then relaxed. One cell's values scatter about the glass's. Springs kept the hot anions from pairing. So fast a quench leaves more disorder than a real glass has, and the composition may really crystallise or unmix. VASP then calculated the cells in r²SCAN+rVV10 at one k-point, without spin. A cell counts as relaxed if no force is over 0.15 eV/Å. A learned potential proposes how the ions follow a strain or a field, and directions in which it slides are pinned. That can leave one cell's modulus a fifth too high. The moduli are Voigt's averages, an upper bound. Neighbours are counted within 1.32 times the cation's usual distance to its three nearest anions, and their means are over the cations. The mean bond length averages each kind of bond's median. The formation energy is from the elements' crystals and molecules, whose runs had their own cutoff and k-meshes, with no correction. The electrons' responses are plain r²SCAN's. ε∞ is from our DFT code, by perturbation theory on a 3×3×3 mesh, with the cells as VASP had relaxed them. The ions' part of κ is VASP's, with Born charges from a finite field at one k-point. The spectrum is VASP's, of independent electrons on a 3×3×3 mesh, with the empty bands raised by HSE06's shift. Tauc's line is fitted where α is 30,000 to 200,000 per cm, and no gap is given where it ends well below the cells' lowest transitions. The index is at 633 nm, from our DFT code's ε∞, with that spectrum's dispersion.", "check_against_measurements": {"summary": "Against measurements on dense films and bulk glasses of oxides and oxynitrides, this method's mean error, and its root-mean-square error in a change, were: density 1% low and 5% (45 cases); Young's modulus 18% low and 21% (29 cases); index 1% high and 3% (34 cases); dielectric constant κ 3% low and 37% (76 cases); Tauc gap 13% low and 23% (31 cases, and 1 with no value). Over amorphous materials of all sorts, they were 1% high and 2% for 50 bond lengths, and 1% high and 13% for 53 coordination numbers. No formation energy or thermal conductivity was compared. Those cases had ε∞ from VASP's finite field at one k-point, so the index and κ with our DFT code's ε∞ haven't been compared with measurements.", "properties": {"density": {"bar": "met", "least_change_taken_as_resolved": "12%"}, "Young's modulus": {"bar": "missed, with an error in a change of 21% (23% among films), against a bar of 11% and 64% for predicting no change", "least_change_taken_as_resolved": "26%"}, "refractive index": {"bar": "missed, with an error in a change of 4.1% among films, against a bar of 3.5% and 19% for predicting no change", "least_change_taken_as_resolved": "7%"}, "dielectric constant κ": {"bar": "missed, with an error in a change of 37% (45% among films), against a bar of 15% and 90% for predicting no change", "least_change_taken_as_resolved": "57%"}, "mean bond length": {"bar": "missed, with an error in a change of 2.7% among films, against a bar of 2% and 22% for predicting no change", "least_change_taken_as_resolved": "4%"}, "mean coordination number": {"bar": "missed, with an error in a change of 13% (15% among films), against a bar of 10% and 69% for predicting no change", "least_change_taken_as_resolved": "17%"}}}, "atoms_in_the_cell": {"Al": 11, "In": 17, "O": 64, "Sn": 11}, "density_g_per_cm3": 5.806, "youngs_modulus_gpa": 122.786, "mean_coordination": 5.308, "mean_bond_length_angstrom": 2.041, "formation_energy_ev_per_atom": -2.138, "static_dielectric_constant": 12.135, "refractive_index": 2.012, "tauc_gap_ev": 2.599, "bulk_modulus_gpa": 119.544, "shear_modulus_gpa": 46.202, "electronic_dielectric_constant": 3.879, "hse06_gap_between_levels_at_gamma_ev": 2.449, "failures": [], "structure_from_the_learned_potential": {"cubic_cell_side_angstrom": 10.949, "positions_angstrom": {"Al": [[8.796, 7.238, 1.822], [3.765, 1.449, 0.898], [7.061, 9.982, 2.799], [9.947, 8.999, 6.01], [10.301, 0.971, 10.078], [4.616, 8.956, 0.947], [6.317, 8.353, 9.315], [7.875, 7.134, 6.779], [4.681, 2.505, 6.818], [7.37, 10.794, 10.74], [1.145, 5.029, 8.587]], "In": [[3.726, 7.422, 4.787], [4.966, 5.721, 7.891], [5.604, 3.102, 9.927], [1.644, 9.829, 0.381], [1.627, 8.209, 8.258], [8.546, 5.314, 9.358], [9.442, 8.519, 9.408], [8.994, 1.227, 5.003], [4.134, 10.612, 3.475], [9.725, 0.786, 1.945], [3.563, 3.748, 2.926], [0.815, 6.582, 3.705], [0.925, 1.56, 5.068], [6.47, 10.285, 6.056], [2.04, 1.693, 8.663], [0.767, 9.561, 3.782], [6.366, 4.726, 4.962]], "O": [[3.147, 3.168, 7.423], [9.587, 1.357, 8.59], [5.291, 2.364, 0.778], [8.126, 8.813, 6.149], [6.204, 0.253, 4.038], [4.9, 7.298, 9.185], [0.483, 8.312, 10.26], [0.902, 4.845, 6.836], [2.294, 8.124, 3.4], [5.305, 9.219, 2.549], [3.084, 9.874, 8.448], [8.586, 10.835, 3.433], [2.262, 2.977, 4.472], [3.077, 8.173, 0.406], [7.72, 7.178, 8.581], [5.837, 3.937, 3.014], [4.418, 4.746, 9.638], [4.201, 5.221, 1.47], [5.97, 9.476, 7.918], [10.324, 2.53, 6.076], [10.513, 10.622, 5.356], [10.661, 8.058, 4.712], [3.806, 1.409, 9.871], [7.643, 3.578, 9.954], [9.14, 0.032, 0.049], [5.511, 6.489, 4.016], [10.63, 5.662, 9.372], [2.515, 2.675, 1.298], [1.281, 3.479, 9.453], [4.551, 9.413, 5.343], [5.543, 7.277, 0.696], [10.375, 2.143, 3.45], [7.991, 5.695, 2.336], [8.245, 3.83, 4.723], [2.279, 6.348, 8.963], [3.458, 10.65, 1.175], [6.652, 0.956, 9.459], [5.977, 3.099, 7.84], [10.595, 7.287, 2.063], [4.612, 0.728, 6.968], [4.293, 1.641, 2.804], [10.588, 2.103, 0.44], [1.802, 5.476, 0.507], [5.416, 9.678, 10.473], [8.163, 2.533, 2.06], [6.502, 6.063, 6.541], [7.693, 9.219, 10.034], [10.428, 4.642, 1.294], [3.616, 6.036, 6.418], [2.634, 5.493, 4.056], [9.35, 6.362, 6.384], [2.154, 8.467, 6.26], [8.698, 4.068, 7.63], [7.547, 1.133, 6.488], [9.028, 6.91, 0.027], [0.973, 0.291, 9.89], [6.807, 0.204, 1.429], [2.323, 10.891, 4.479], [1.706, 0.787, 6.886], [10.551, 8.748, 7.691], [0.464, 10.424, 1.967], [10.581, 4.93, 4.134], [4.717, 3.547, 5.413], [7.835, 8.506, 2.325]], "Sn": [[3.697, 6.334, 10.709], [9.283, 3.972, 2.895], [6.314, 1.952, 2.469], [9.87, 4.491, 6.033], [4.847, 10.833, 8.93], [5.938, 5.976, 2.16], [0.105, 6.504, 0.267], [2.982, 10.277, 6.409], [2.658, 4.385, 5.822], [0.962, 3.536, 0.492], [7.923, 2.269, 8.184]]}}, "structure_relaxed_by_dft": {"cubic_cell_side_angstrom": 10.94, "positions_angstrom": {"Al": [[8.791, 7.226, 1.823], [3.761, 1.444, 0.902], [7.064, 9.966, 2.804], [9.935, 9.016, 6.015], [10.304, 0.956, 10.059], [4.629, 8.94, 0.94], [6.307, 8.335, 9.304], [7.873, 7.135, 6.771], [4.673, 2.508, 6.806], [7.354, 10.774, 10.729], [1.141, 5.023, 8.574]], "In": [[3.718, 7.414, 4.786], [4.979, 5.701, 7.88], [5.587, 3.105, 9.932], [1.654, 9.811, 0.38], [1.62, 8.205, 8.256], [8.537, 5.326, 9.349], [9.442, 8.558, 9.434], [8.968, 1.253, 4.996], [4.11, 10.584, 3.458], [9.706, 0.784, 1.932], [3.568, 3.739, 2.927], [0.808, 6.592, 3.722], [0.92, 1.556, 5.07], [6.465, 10.282, 6.053], [2.033, 1.689, 8.656], [0.75, 9.574, 3.773], [6.367, 4.722, 4.953]], "O": [[3.139, 3.165, 7.412], [9.591, 1.395, 8.587], [5.302, 2.332, 0.78], [8.117, 8.811, 6.139], [6.202, 0.252, 4.039], [4.89, 7.286, 9.166], [0.49, 8.3, 10.261], [0.897, 4.841, 6.826], [2.295, 8.145, 3.396], [5.309, 9.204, 2.546], [3.094, 9.86, 8.441], [8.584, 10.828, 3.436], [2.25, 2.978, 4.462], [3.086, 8.162, 0.399], [7.706, 7.178, 8.571], [5.849, 3.926, 3.006], [4.401, 4.737, 9.627], [4.205, 5.21, 1.458], [5.974, 9.476, 7.917], [10.32, 2.535, 6.076], [10.495, 10.634, 5.36], [10.645, 8.069, 4.715], [3.798, 1.411, 9.87], [7.625, 3.592, 9.959], [9.139, 0.004, 0.02], [5.498, 6.48, 4.003], [10.622, 5.642, 9.373], [2.516, 2.675, 1.295], [1.29, 3.478, 9.447], [4.55, 9.402, 5.342], [5.559, 7.274, 0.68], [10.373, 2.152, 3.43], [7.988, 5.681, 2.333], [8.236, 3.792, 4.714], [2.266, 6.345, 8.964], [3.461, 10.634, 1.172], [6.652, 0.957, 9.453], [5.96, 3.109, 7.835], [10.587, 7.274, 2.067], [4.61, 0.732, 6.962], [4.285, 1.629, 2.805], [10.605, 2.077, 0.434], [1.805, 5.468, 0.514], [5.414, 9.683, 10.466], [8.159, 2.519, 2.049], [6.504, 6.06, 6.525], [7.673, 9.189, 10.052], [10.416, 4.629, 1.287], [3.617, 6.029, 6.419], [2.626, 5.499, 4.046], [9.344, 6.357, 6.376], [2.14, 8.458, 6.259], [8.676, 4.074, 7.622], [7.536, 1.134, 6.499], [9.023, 6.91, 0.029], [0.974, 0.261, 9.861], [6.825, 0.196, 1.433], [2.321, 10.887, 4.479], [1.712, 0.784, 6.88], [10.529, 8.756, 7.698], [0.452, 10.41, 1.945], [10.557, 4.941, 4.13], [4.711, 3.542, 5.395], [7.831, 8.485, 2.35]], "Sn": [[3.682, 6.321, 10.689], [9.279, 3.962, 2.887], [6.311, 1.938, 2.478], [9.857, 4.488, 6.027], [4.845, 10.833, 8.925], [5.938, 5.977, 2.15], [0.108, 6.494, 0.272], [2.982, 10.263, 6.4], [2.648, 4.388, 5.812], [0.961, 3.533, 0.49], [7.911, 2.281, 8.186]]}}, "run_times": ["r²SCAN response to a field in our DFT code, 4 runs (98 to 103 atoms): 26 to 32 s each on one H100."]}